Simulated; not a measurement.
{"reaction": "GaEt3(CO) → GaEt3 + CO", "what": "Loss of CO from carbonyltriethylgallium as a neutral molecule, in the gas", "ligands": {"Et": "ethyl", "CO": "carbonyl"}, "about": "Each species is calculated as one uncharged molecule in vacuum, in its lowest form found, whatever its form in a real solid, liquid or vapour. Molecules are chosen to fill series, and some have never been made.", "series": ["Loss of L from GaEt3L as a neutral molecule, in the gas", "Loss of CO from Ga(CO)Z3 as a neutral molecule, in the gas"], "method": {"program": "The DFT code, in Gaussian basis sets, with all electrons and scalar relativity (X2C).", "structures": "Shapes, conformers and spins were searched with the learned potential OrbMol-v2. The lowest few of each spin were then relaxed in PBE0-D3(BJ), which also gave the harmonic vibrations. That used x2c-TZVPPall on C and H, and the energies' basis on other atoms.", "energies": "Single points on those structures, each with a search for lower electronic states, in x2c-TZVPPall (quadruple zeta from K on) with added diffuse functions, and with no counterpoise correction. Open shells are unrestricted, and so is a singlet where that lowers it. Each species has the spin that is lowest in ωB97M-V, which is the main method. ωB97M(2) is a double hybrid.", "CCSD(T)": "On restricted Hartree–Fock orbitals, in x2c-TZVPPall, plus MP2's change on going to x2c-QZVPPall with added diffuse functions. Hf to Hg instead have cc-pwCVTZ-PP and cc-pwCVQZ-PP, with core potentials. The valence is correlated, with any shells just under it, and the rest is frozen. It isn't extrapolated to a complete basis.", "thermal_terms": "An ideal gas at 1 bar, of rigid rotors with PBE0-D3(BJ)'s unscaled harmonic vibrations. The entropy of modes under about 100 cm⁻¹ is damped by Grimme's formula. Only one conformer counts, so entropies and free energies of floppy molecules are rough. All the methods share these terms, and the spin–orbit shift.", "charges_and_bond_orders": "Intrinsic charges and spin populations come from the DFT code's own form of intrinsic atomic orbitals, and bond orders are Wiberg–Mayer indices in similar orbitals.", "spin_orbit_coupling": "Only degenerate radicals' first-order lowering is counted, from their PBE0 orbitals, or for a free atom from the DFT code's built-in PBE atom."}, "check_against_measurements": "On 25 measured binding enthalpies of neutral ligands (mostly CO on transition metals, and amines and ethers on group 13), ωB97M-V is off by a mean of 13 kJ/mol (12%), and misses the marks that were set beforehand. Its changes between like molecules are 52% off, and 23 of the 27 clear ones have the right sign. The other methods' mean errors are PBE0-D3(BJ) 14% (a miss), r²SCAN-D4 17% (a miss), ωB97M(2) 27% (a miss), CCSD(T) 9.9% on 18. CCSD(T)'s leaves out 2 cases with a free Cu atom or opposed spins, withheld by a rule made after this check showed that such values can be far off.", "check_of_the_search": "Of 139 random reactions that were searched again, with 2.5 times the effort and other random starts, 0 of 263 species and 2 of 32 saddles came out over 4 kJ/mol lower. The largest fall in a barrier was 41 kJ/mol (13%). The reaction enthalpies moved by a mean of 0.1 kJ/mol (0.04%). That leaves out 1 whose repeat hadn't ended.", "products_less_reactants": {"enthalpy_at_298_K_kJ_per_mol": {"ωB97M-V": 17.8, "PBE0-D3(BJ)": 21.7, "r²SCAN-D4": 24.8, "ωB97M(2)": 19.7, "CCSD(T)": 18.6}, "agreement": "The 5 values agree on its sign. They span 7 kJ/mol, or 40% of ωB97M-V's.", "its_parts_kJ_per_mol": {"ωB97M-V electronic energy": 22.8, "spin–orbit shift": 0.0, "PBE0-D3(BJ) zero-point energy": -5.1, "heating to 298 K": 0.0}, "PBE0-D3(BJ)_entropy_at_298_K_J_per_mol_K": 128, "ωB97M-V_Gibbs_energy_at_1_bar_kJ_per_mol": {"298 K": -20, "500 K": -48, "700 K": -76}, "D3(BJ)_dispersion's_part_of_PBE0's_value_kJ_per_mol": 9.7}, "the_broken_bond_in_PBE0-D3(BJ)": {"ligand": "CO", "distances_Å": {"Ga–C": 2.381}, "bond_order": 0.4, "relaxed_force_constant_N_per_m": 11, "ligand's_intrinsic_charge_e": 0.19, "ligand's_Bader_charge_e": 0.02, "electronic_energy_to_part_the_unrelaxed_fragments_kJ_per_mol": 32, "their_relaxation_afterwards_kJ_per_mol": {"the rest": -5, "the ligand": 0}}, "ceilings_on_the_rate": {"method": "A rough ceiling, as no path was searched: the equilibrium constant, times the rate at which the two products would rejoin if every collision of hard spheres 5 Å across did so, and at most kT/h. A barrier to rejoining, a change of spin or the need to line up makes the real rate lower, perhaps by powers of ten. It's the forward rate alone, in the high-pressure limit, so a small molecule at a reactor's pressure can be far slower, and a surface far faster. The rates aren't checked against measurements, and an error of 10 kJ/mol changes one 8-fold at 300 °C. The methods share their entropies, whose error can be tenfold too, and isn't in the spread.", "200 °C": "In every method it's at the cap that kT/h sets, 10^13.0 per s, so the energies don't limit it.", "300 °C": "In every method it's at the cap that kT/h sets, 10^13.1 per s, so the energies don't limit it.", "400 °C": "In every method it's at the cap that kT/h sets, 10^13.1 per s, so the energies don't limit it."}, "species": [{"species": "GaEt3(CO)", "name": "carbonyltriethylgallium", "formula": "C7H15GaO", "spin": "singlet", "starts_relaxed": {"by the learned potential": 52, "by DFT, until clearly higher": 6}, "in_PBE0-D3(BJ)": {"bonds_to_the_centre": [{"ligand": "Et", "count": 3, "distances_Å": {"Ga–C": 1.985}, "bond_order": 0.84, "relaxed_force_constant_N_per_m": 198, "ligand's_intrinsic_charge_e": -0.3}, {"ligand": "CO", "count": 1, "distances_Å": {"Ga–C": 2.381}, "bond_order": 0.4, "relaxed_force_constant_N_per_m": 11, "ligand's_intrinsic_charge_e": 0.19}], "angles_degrees": {"C–Ga–C": [95, 119]}, "centre's_charge_e": {"intrinsic": 0.71, "Bader": 1.29}, "dipole_moment_D": 0.98, "highest_filled_level_eV": -6.69, "orbital_gap_eV": 5.14, "zero_point_energy_kJ_per_mol": 526.1, "entropy_at_298_K_J_per_mol_K": 511, "strongest_harmonic_infrared_bands_[cm⁻¹,km/mol]": [[544, 66], [2251, 170], [3025, 206], [3081, 137], [3102, 120]], "atoms_Å": "Ga 0.000 0.000 0.000; C -2.581 1.394 0.427; C -1.969 0.009 0.252; H -2.131 1.929 1.266; H -2.432 2.018 -0.459; H -3.660 1.354 0.608; H -2.447 -0.524 -0.575; H -2.166 -0.601 1.141; C 2.522 1.531 0.320; C 1.099 1.417 0.852; H 3.107 2.291 0.846; H 3.062 0.586 0.412; H 2.539 1.798 -0.741; H 0.581 2.378 0.777; H 1.119 1.184 1.923; C 0.036 -2.502 -1.592; C 0.884 -1.652 -0.655; H -0.216 -1.965 -2.512; H 0.543 -3.424 -1.894; H -0.911 -2.790 -1.129; H 1.151 -2.232 0.236; H 1.837 -1.392 -1.125; C -0.066 1.055 -2.134; O -0.094 1.554 -3.136"}}, {"species": "GaEt3", "name": "triethylgallium (TEGa)", "formula": "C6H15Ga", "spin": "singlet", "starts_relaxed": {"by the learned potential": 32, "by DFT, until clearly higher": 3}, "in_PBE0-D3(BJ)": {"bonds_to_the_centre": [{"ligand": "Et", "count": 3, "distances_Å": {"Ga–C": 1.974}, "bond_order": 0.86, "relaxed_force_constant_N_per_m": 217, "ligand's_intrinsic_charge_e": -0.29}], "angles_degrees": {"C–Ga–C": [120]}, "centre's_charge_e": {"intrinsic": 0.88, "Bader": 1.28}, "dipole_moment_D": 0.02, "highest_filled_level_eV": -6.82, "orbital_gap_eV": 6.27, "zero_point_energy_kJ_per_mol": 507.6, "entropy_at_298_K_J_per_mol_K": 442, "strongest_harmonic_infrared_bands_[cm⁻¹,km/mol]": [[552, 59], [561, 51], [3028, 222], [3091, 105], [3107, 108]], "atoms_Å": "Ga 0.000 0.000 0.000; C 2.707 -1.187 0.289; C 1.537 -1.037 -0.676; H 3.120 -0.216 0.574; H 2.404 -1.682 1.215; H 3.526 -1.773 -0.138; H 1.160 -2.021 -0.981; H 1.864 -0.566 -1.610; C -1.190 1.542 2.240; C 0.019 0.703 1.844; H -1.132 1.892 3.275; H -2.121 0.979 2.142; H -1.291 2.427 1.607; H 0.126 -0.157 2.516; H 0.945 1.273 1.975; C -1.428 -0.180 -2.598; C -1.562 0.319 -1.164; H -1.241 -1.256 -2.635; H -2.328 0.012 -3.190; H -0.595 0.302 -3.115; H -2.427 -0.145 -0.675; H -1.778 1.393 -1.146"}}, {"species": "CO", "name": "carbon monoxide", "formula": "CO", "smiles": "[C-]#[O+]", "spin": "singlet"}], "run_times": ["search over shapes, conformers and spins, with the learned potential OrbMol-v2, 3 runs (2 to 24 atoms): 11 to 150 s each on 4 vCPUs (AMD EPYC, Intel Xeon).", "PBE0-D3(BJ) relaxations and vibrations, in the DFT code, 2 runs (22 to 24 atoms): 119 to 407 s each on 8 vCPUs (AMD EPYC).", "single points in four functionals, with PBE0's charges and bond orders, in the DFT code, 2 runs (22 to 24 atoms): 74 to 156 s each on 8 vCPUs (AMD EPYC).", "PBE0-D3(BJ) relaxations and vibrations, in the DFT code (2 atoms): 6 s on 4 vCPUs (AMD EPYC).", "single points in four functionals, with PBE0's charges and bond orders, in the DFT code (2 atoms): 9 s on 4 vCPUs (AMD EPYC).", "CCSD(T) in a triple-zeta basis, and MP2 in a quadruple-zeta one, in the DFT code (24 atoms): 21 s on one H200.", "CCSD(T) in a triple-zeta basis, and MP2 in a quadruple-zeta one, in the DFT code (22 atoms): 157 s on 32 vCPUs (AMD EPYC).", "CCSD(T) in a triple-zeta basis, and MP2 in a quadruple-zeta one, in the DFT code (2 atoms): 3 s on 4 vCPUs (AMD EPYC).", "PBE0-D3(BJ) single points of the two unrelaxed fragments, in the DFT code (22 atoms): 11 s on 8 vCPUs (AMD EPYC)."]}